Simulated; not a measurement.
{"step": "Ti(CH3)2Cp2* → Ti(CH2)(CH3)Cp2* + H*", "abbreviations": {"Cp": "cyclopentadienyl, C5H5"}, "face": "TiN(100)", "about": "Part of a network of reactions for the thermal atomic layer deposition of TiN on itself. The slab was cut from the crystal at rev-vdW-DF2's lattice (a = 4.230 Å), and is 6.4 Å thick, with its lowest 50% of atoms held and N and Ti outermost. In rev-vdW-DF2 it had the lowest surface energy of 6 endings with the film's own formula, of 6 low-index faces that aren't polar, each in its smallest cell. In rev-vdW-DF2's tests of this slab with Cl, CO and an adatom, a finer k-mesh than the energies' moved an energy of adsorption by up to 0.03 eV (1.4%), a wider cell (where the site was the same) by 0.010 eV (0.5%), and more held layers by 0.12 eV (6.2%), where the percentages are of those energies' mean size. Its low work function can bring the program's warning of density in the vacuum, but 7.5 Å more vacuum moved the energies of NH₃, NH₂ and Br by under 0.001 eV (0.1% of their binding). Vibrations are taken on a rigid slab, so by the reduced mass the stretch of a bond to one of its N, other than H's, can be a quarter or more too low.", "method": "Plane-wave PAW DFT in our DFT code. rev-vdW-DF2 made the structures and vibrations, from starts that learned potentials proposed, and r²SCAN+rVV10, optB88-vdW and RPBE are single points on those structures. optB88-vdW is close kin to rev-vdW-DF2, so their agreement shows little, and RPBE has no dispersion, so it binds large fragments too weakly. A star marks what is adsorbed. Each fragment is alone in its cell on a clean face, where a film that grows is crowded and rough. Energies are electronic, with no zero-point energy unless they say so. The slab is Ti60N60, with its lowest 60 atoms held, in a cell of 1.34 nm² by 27.5 Å, with a dipole correction. Its k-mesh is 2×2 shifted for structures and 2×2 shifted for energies, which are extrapolated from a Gaussian smearing of 0.2 eV. Each energy had a search for lower electronic states. rev-vdW-DF2's also tested for a magnet, and the other methods have spin only where it found one. Wavenumbers are with the slab held still, so by the reduced mass the stretch of a bond to one of its atoms is too low, by up to about half where that atom is much the lighter. Reactants and products are each at their lowest found, and apart, from runs that aren't among those timed here. For a metal complex that any cycle doses, a whole silane, H2, O2, O3 and N2O, that is only among the forms in which it lands from the gas. Free molecules and solids were relaxed in rev-vdW-DF2 too, in cells and meshes of their own, and each method has one cutoff for them and the slab. Atoms count as bonded within 1.22 times the sum of their covalent radii plus 0.1 Å, and hollows of different stacking aren't told apart.", "search": "The learned potential PET-MAD began 18 scans and 40 guesses with the bonds half made, and refined the lowest, which it also tried at 24 other places. Another learned potential climbed from 32 copies of the lowest tops. DFT tried 4 of the lowest paths, and a lower one may exist. Moves between sites and conformers are taken to be faster than the step. One calculator jumped between all these structures, which is the likely cause of any warning on its trajectory's energy.", "known_errors": ["Against 15 barriers of small molecules on Ru, Rh, Ir and NiAl, derived from measurements (three are those of functionals that match molecular beams, one of them RPBE), the mean absolute error was 0.41 eV (46% of the mean size) in rev-vdW-DF2, 0.50 (55%) in r²SCAN+rVV10, 0.35 (39%) in optB88-vdW and 0.16 (18%) in RPBE. On average rev-vdW-DF2 put the 7 from the gas 0.56 eV (77%) too low, the 5 splittings on the surface 0.29 eV (31%) too low and the 3 recombinations 0.28 eV (22%) too high. In rev-vdW-DF2, 29 differences between them of over 0.2 eV (0.87 on average) were 58% off, and 86% had the right sign. So rev-vdW-DF2 missed our pass mark (0.2 eV and 25%, with differences under 50% off and 85% right in sign). RPBE met it. Trends between faces are barely tested. No measured case had a halogen, a precursor or a large ligand, or was on Mo or a silicide.", "In all 26 whole reactions that were checked against tabulated enthalpies (of metal halides, carbonyls and RuO₄), all four methods put the way from the gaseous precursor to the film too far uphill, by a mean 1.6 to 1.9 eV a molecule (47% to 57% of the mean size). Their spread doesn't show this error, and how it's shared among the steps is unknown.", "A random 162 steps were searched again on PET-MAD alone, about three times as hard and from another seed. In rev-vdW-DF2 its top was over 0.1 eV lower (about 14% of a typical barrier) in 24, and that much higher in 11. Only 10 of the lower ones were converged saddles that lead to the products, and those were at most 0.5 eV lower.", "As a test of the program alone, VASP made r²SCAN+rVV10 single points on the same structures for 1099 steps of smaller fragments without spin. Its barriers differed from our DFT code's by a mean 0.004 eV (0.6% of their mean size), and by at most 0.03."], "outcome": "The top is a saddle that was converged on DFT's forces, with a negative curvature along its mode. DFT relaxations from its two sides gave the structures before and after it. Those could stop at 0.05 eV/Å, so either may be a shelf and no true minimum.", "top_above_the_reactants_eV": {"rev-vdW-DF2": 1.2, "r²SCAN+rVV10": 1.22, "optB88-vdW": 1.25, "RPBE": 1.54, "range": "0.34 eV, 26% of their mean size (0.05 eV without RPBE)"}, "top_above_the_free_molecule_eV": {"rev-vdW-DF2": 0.32, "r²SCAN+rVV10": 0.14, "optB88-vdW": 0.2, "RPBE": 1.83, "range": "1.69 eV, 271% of their mean size (0.18 eV without RPBE)", "signs": "agree"}, "reaction_energy_eV": {"r²SCAN+rVV10": 0.77, "optB88-vdW": 0.86, "RPBE": 1.15, "signs": "agree"}, "rates": {"about": "By transition-state theory, at kT/h over the highest in free energy of the top and the two sides, with no tunnelling, diffusion or count of equivalent paths. Where two fragments meet, a constant is per site, and is to be multiplied by both coverages. The adsorbate's atoms vibrate harmonically on a rigid slab, with imaginary modes and those under 50 cm⁻¹ raised to that, which understates the entropy of what is loosely bound.", "°C": [200, 300, 400], "forward": {"rev-vdW-DF2_zero_point_change_to_the_top_eV": -0.09, "rev-vdW-DF2_prefactor_over_the_top_at_300_°C_per_s": "3.5e+11", "log10_rate_constant_per_s": {"rev-vdW-DF2": [-0.2, 1.8, 3.2], "r²SCAN+rVV10": [-0.4, 1.6, 3.1], "optB88-vdW": [-0.8, 1.3, 2.8], "RPBE": [-3.9, -1.2, 0.6], "range": [3.7, 3.0, 2.6], "range_without_RPBE": [0.6, 0.5, 0.4]}}, "backward": {"rev-vdW-DF2_zero_point_change_to_the_top_eV": 0.05, "rev-vdW-DF2_prefactor_over_the_top_at_300_°C_per_s": "1.4e+12", "log10_rate_constant_per_s": {"rev-vdW-DF2": [9.2, 9.7, 10.0], "r²SCAN+rVV10": [6.9, 7.8, 8.4], "optB88-vdW": [7.5, 8.3, 8.8], "RPBE": [7.5, 8.3, 8.8], "range": [2.3, 1.9, 1.6], "range_without_RPBE": [2.3, 1.9, 1.6]}}, "from_the_gas": {"about": "Of an ideal gas that is trapped at every collision, and then either leaves or takes this step, on 15 sites a nm².", "collisions_per_site_and_s_at_10_Pa": [5600.0, 5100.0, 4700.0], "log10_chance_per_collision": {"rev-vdW-DF2": [-8.8, -8.2, -7.8], "r²SCAN+rVV10": [-6.9, -6.6, -6.4], "optB88-vdW": [-7.5, -7.1, -6.9], "RPBE": [-24.9, -21.5, -19.1], "range": [18.0, 14.9, 12.7], "range_without_RPBE": [1.9, 1.6, 1.4]}}}, "in_rev-vdW-DF2": {"apart": {"Ti(CH3)2Cp2*": "no bond to the slab", "Ti(CH2)(CH3)Cp2*": "C to 1 Ti (×2)", "H*": "H to 1 Ti"}, "along_the_path": {"before": {"eV_against_the_top_on_the_structures_mesh": -1.17, "parting_C6–H7_Å": 1.1, "bonded": "no bond to the slab"}, "top": {"eV_against_the_top_on_the_structures_mesh": 0.0, "parting_C6–H7_Å": 1.73, "bonded": "C to 1 Ti; H to 1 N and 1 Ti"}, "after": {"eV_against_the_top_on_the_structures_mesh": -0.01, "parting_C6–H7_Å": 1.93, "bonded": "C to 1 Ti; H to 1 N"}}, "at_the_top": {"bonds_to_the_slab_Å": {"C6–Ti(s)": [2.44], "H7–N(s)": [1.15], "H7–Ti(s)": [2.12]}, "own_bonds_Å": {"Ti1–C2": 2.23, "Ti1–C6": 2.08, "Ti1–C10": 2.43, "Ti1–C12": 2.44, "C10–C12": 1.42, "Ti1–C14": 2.4, "C12–C14": 1.41, "Ti1–C16": 2.39, "C14–C16": 1.42, "Ti1–C18": 2.41, "C10–C18": 1.42, "C16–C18": 1.41, "Ti1–C20": 2.4, "Ti1–C22": 2.4, "C20–C22": 1.43, "Ti1–C24": 2.43, "C22–C24": 1.41, "Ti1–C26": 2.43, "C24–C26": 1.42, "Ti1–C28": 2.43, "C20–C28": 1.41, "C26–C28": 1.42}, "bader_charge_e": -0.21, "bader_charges_e": {"Ti1": 1.69, "C2": -0.41, "C6": -0.76, "C10": -0.13, "C12": -0.1, "C14": -0.14, "C16": -0.14, "C18": -0.12, "C20": -0.14, "C22": -0.14, "C24": -0.1, "C26": -0.14, "C28": -0.1}, "work_function_eV": {"clean": 3.18, "with_it": 3.13}, "d_band_centre_of_the_bonded_atoms_when_clean_eV": 0.79, "largest_move_of_a_slab_atom_Å": 0.15, "wavenumbers_cm-1": "91i 30 46 51 53 69 75 87 201 211 227 233 250 252 283 291 309 334 356 402 438 496 501 587 589 598 599 603 702 745 764 767 782 786 795 796 799 807 828 831 833 837 878 890 896 900 1003 1007 1007 1011 1013 1032 1051 1053 1055 1060 1131 1132 1249 1251 1293 1365 1369 1370 1375 1410 1430 1431 1436 1436 1451 1496 2884 2936 2978 2988 3011 3085 3092 3133 3138 3144 3148 3151 3153 3161 3167", "structure_Å": "Ti1 0.00 0.00 3.84; C2 0.96 1.61 2.62; H3 0.16 2.10 2.04; H4 1.47 2.38 3.22; H5 1.72 1.12 1.99; C6 -0.75 -1.22 2.33; H7 -0.12 -0.21 1.08; H8 -0.33 -2.24 2.28; H9 -1.85 -1.27 2.25; C10 1.92 -1.45 3.54; H11 2.17 -1.85 2.56; C12 2.41 -0.26 4.11; H13 3.10 0.44 3.65; C14 1.83 -0.11 5.39; H15 2.00 0.72 6.08; C16 1.00 -1.24 5.63; H17 0.44 -1.44 6.53; C18 1.05 -2.07 4.48; H19 0.52 -3.00 4.35; C20 -1.65 0.17 5.57; H21 -1.66 -0.54 6.39; C22 -0.94 1.41 5.54; H23 -0.30 1.80 6.32; C24 -1.23 2.04 4.31; H25 -0.85 3.00 3.98; C26 -2.10 1.20 3.57; H27 -2.52 1.40 2.59; C28 -2.37 0.05 4.36; H29 -3.01 -0.78 4.09; Ti(s) -1.05 -1.75 -0.03; N(s) 0.10 0.17 0.02"}}, "notes": ["Ti(CH3)2Cp2* is taken as it lands from the gas, with no full bond from its Ti to the slab. A form with one may be much lower, and may be the one in which it lands on another face.", "Whatever has over nine atoms other than H is in a wider cell than the rest. Each energy is taken against its own cell's clean slab.", "In RPBE the reactant lies above the free molecule at this structure, so that method's rates here mean little."], "run_times": ["a search for a fragment's poses with the learned potential PET-MAD (149 atoms): 973 s on 16 vCPUs (AMD EPYC).", "a search for a step's saddles with the learned potential PET-MAD (149 atoms): 2,257 s on 16 vCPUs (Intel Xeon).", "rev-vdW-DF2 search for a saddle and its ends in our DFT code, with the learned potential PET-MAD choosing the steps, 2 runs (149 atoms): 761 to 3,412 s each on 16 vCPUs (AMD EPYC, Intel Xeon).", "rev-vdW-DF2 relaxation of a slab in our DFT code (120 atoms): 53 s on 16 vCPUs (AMD EPYC).", "rev-vdW-DF2 single point on a slab in our DFT code, with a search for lower electronic states, 3 runs (120 to 149 atoms): 42 to 694 s each on 16 vCPUs (AMD EPYC, Intel Xeon).", "r²SCAN+rVV10 single point on a slab in our DFT code, with a search for lower electronic states, 2 runs (120 to 149 atoms): 239 to 413 s each on 16 vCPUs (AMD EPYC, Intel Xeon).", "optB88-vdW single point on a slab in our DFT code, with a search for lower electronic states, 2 runs (120 to 149 atoms): 58 to 76 s each on 16 vCPUs (AMD EPYC, Intel Xeon).", "RPBE single point on a slab in our DFT code, with a search for lower electronic states, 2 runs (120 to 149 atoms): 42 to 66 s each on 16 vCPUs (AMD EPYC).", "searches for saddles and their ends with a learned potential, and not DFT (149 atoms): 26 s on one shared H100.", "rev-vdW-DF2 force constants of an adsorbate by finite differences in our DFT code, 5 runs (149 atoms): 1,167 to 2,891 s each on 16 vCPUs (AMD EPYC, Intel Xeon)."]}